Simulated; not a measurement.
{"title": "the first reaction of H• near the Ge–Si back bond of (*Si)₂(*SiCl)GeCl, on Si₀.₅Ge₀.₅(100)-(2×1), with one Cl on each dimer atom, at site 2", "sort": "an etchant's first reaction at a bond", "process": "chemical etching, by neutral molecules or atoms in a vacuum, with no ions, light or solvent", "equation": "the surface + H(g) → H (on its neighbour Si47), with the surface's Ge38–Si47 parted", "notation": "A star marks an atom that is bound to the rest of the solid, a dot a dangling bond, and (g) one molecule or atom in the gas.", "surface": "Si₀.₅Ge₀.₅(100)-(2×1), with one Cl on each dimer atom.", "molecules": ["H, hydrogen atom"], "method": {"slab": "The slab was cut from the bulk crystal, with 7 atomic layers and an H-capped back. The lowest 2 layers and their H are held. For this record DFT relaxed all but the 32 held atoms of the slab's 80 (Ge₂₈Si₂₈H₁₆Cl₈), in a periodic cell of 11.07 by 11.07 Å at 90° (1.22 nm²) that is 25 Å high. The cell's sides and the held atoms' places were set beforehand, with our DFT code, another plane-wave PAW code.", "dft": "Plane-wave PAW DFT in VASP 6.6.1, with a cutoff of 500 eV, a 2×2 mesh of k-points shifted from Γ by 0.5 and 0.5 of a step, Gaussian smearing of 0.01 eV and a dipole correction. Each gas is one molecule in a box, at the same cutoff. The PAW datasets are VASP's Cl_h, Ge_GW, Ge_d, H_GW and Si, whose projectors are applied in real space on slabs. Of an element's two, the one with the d shell as valence is for its atoms in the bonds that the search named, those that leave, those bound to N, O or F before the step, and a gas's. Structures were converged on r²SCAN+rVV10's own forces, to 0.03 eV/Å unless a doubt says otherwise, by our optimiser, in which a learned potential only chooses the next point. Each energy is then a single point from a fresh start, with its total moment held at a whole number. Where a closed shell on a slab had orbitals that polarise easily, or a narrow gap, a start with opposed moments was tried too, and a triplet if that won, if the gap was narrow or, in r²SCAN+rVV10, if one atom had filled and empty levels close together. A molecule with a small gap was tried at other total moments. Other methods began from r²SCAN+rVV10's moments, and on a slab kept an open shell's total. The lowest state is given, and that search can miss a lower one. The values in HSE06-D3(BJ), rev-vdW-DF2 and RPBE are such single points on r²SCAN+rVV10's structures, and not those methods' own minima or saddles. RPBE has no dispersion term, so can put a state that dispersion binds, as it does a large adsorbed molecule, far too high. Short launches in RPBE start each run, seed its spins, and print the charges of r²SCAN+rVV10's orbitals, which they then hold still. Their energies and forces, of which VASP can warn, aren't used. HSE06's exact exchange is on VASP's coarser grid (PRECFOCK = Fast), which by an estimate puts about 1% of such cases off by 0.02 to 0.05 eV, or over 10% of a small value.", "search": "Paths were searched with the potential PET-MAD (PET-MAD-S 1.6, learned from r²SCAN without spin), with D3(BJ) added. From 3 choices of reacting atoms it relaxed 80 poses with the bonds half made, tried to climb from 5 of them to saddles, and drove the bonds from 26 other starts, and found 0 paths. The choices were of these sorts: at the reacting atom; at its neighbour. One of the lowest paths was then tried in DFT. Each saddle has a negative curvature in DFT, and was followed down on both sides. A lower path, or another reaction altogether, may exist. Any barrier between the gas and the path's start wasn't searched for in DFT. Beside those counts, a second search from 25 new starts, with another learned potential, offered DFT one further path. The path that is given came from it. Paths that begin after some other reaction were refused.", "clusters": "A value “on a cluster” is the slab's in HSE06-D3(BJ), plus the named method's less HSE06-D3(BJ)'s on H19Ge6Si4, which is cut from each structure around the reacting atoms, with H on its 18 cut bonds. A gas is its own cluster. Those runs are PySCF's, all-electron and scalar-relativistic (X2C), with density fitting and no counterpoise correction. The functionals are in x2c-TZVPPall with added diffuse functions, and the VV10 and rVV10 terms are evaluated on densities that were converged without them. Whatever the cluster leaves out, such as most of a molecule's binding by dispersion, stays the hybrid's. As a test of the cut, the change from r²SCAN+rVV10 to HSE06-D3(BJ) in the reaction energy differs by 0.04 eV between cluster and slab, or 4% of that value. In six steps of deposition, ωB97M-V's values on a cluster lay a mean 0.07 eV (6%) from its values on the whole slab in our DFT code, mostly binding more, and 0.19 eV (25%) for one adsorption.", "zero_point_terms": "They are harmonic, from the vibrations of 6 atoms at and around the reacting bonds, with all the others held. DFT's are from central differences of 0.03 Å, which soften the turning of an X–H, so that a free H₂'s or HF's reads up to about 200i cm⁻¹. "}, "known_errors": ["For five abstractions of H from silanes and germane by H or Br atoms in the gas, whose measured activation energies are 0.03 to 0.22 eV, r²SCAN+rVV10 and HSE06-D3(BJ) gave no barrier, and CCSD(T) on r²SCAN+rVV10's paths was 67% too low, so all missed our mark. The highest step of one atom's removal didn't predict the measured activation energies of eight whole etches of Si and SiO₂, and missed our mark. Three of those, all by halogens or their atoms, had a stage for which no path to a stable product was found, and the other five were off by 0.8 eV on average (about 80%). These checks, and any counts of repeated searches, are from calculations in our DFT code, another code. The quickest 26 of 28 steps that were searched afresh in both codes had the same sort of outcome, though in one a search found only a part of the path. Their r²SCAN+rVV10 barriers and other energies differed by a mean 0.018 eV (under 2%), and by at most 0.05 eV but for two reaction energies (0.13 and 0.28 eV), whose searches probably found different products. The other 2 weren't compared.", "In a random 44 steps with a whole barrier, a harder search from another seed moved that by a mean 0.04 eV (3%), and lowered no highest saddle by over 0.05 eV, but in two it found only a barrier 0.3 or 0.5 eV (5 or 48%) higher. Of eight with a partial or stray path, it lowered one by 1.05 eV (75% of those barriers' mean). Of 11 with no barrier, it gave a saddle in one. ", "Energies are electronic ones, extrapolated to no smearing, with no zero-point, thermal or entropy terms and no spin–orbit coupling. They hold for this slab and coverage, and the slab's size wasn't varied for this case.", "Only this bond was searched, so the etchant may react more easily at another. "], "doubts": ["Semilocal DFT spreads an unpaired electron too widely, which usually lowers a radical's barriers, and can remove them.", "The alloy is one random arrangement, with each layer half Ge and every dimer Si–Ge, whereas Ge gathers at a real face.", "Some of these results are doubtful; see the notes after them."], "reacting_bonds": {"mechanism_searched": "A search for the cleavage of just this bond found no path from the whole etchant and surface. So this one asked only for the radical's binding to either of its atoms, and the equation tells what followed. A further try then did find a path for that cleavage, which has a record of its own.", "how_the_search_began": "at its neighbour", "bonds_to_form": ["Si47–H81"]}, "outcome": "One saddle was found on the path.", "values": [{"quantity": "barrier", "definition": "The energy of the saddle less that of the path's start.", "eV": {"r²SCAN+rVV10": 0.01, "HSE06-D3(BJ)": 0.04, "rev-vdW-DF2": 0.01, "RPBE": 0.09, "ωB97M-V on a cluster": 0.05}, "agreement": "The slab's 3 methods with dispersion span 0.03 eV.", "zero_point_term_to_add_eV": {"r²SCAN+rVV10": 0.01}}, {"quantity": "saddle's energy from the gas", "definition": "The energy of the saddle less that of the reactants apart. It's negative where the saddle lies below the gas's level.", "eV": {"r²SCAN+rVV10": -0.07, "HSE06-D3(BJ)": 0.01, "rev-vdW-DF2": -0.07, "RPBE": 0.16, "ωB97M-V on a cluster": 0.03}, "agreement": "The slab's 3 methods with dispersion lie on both sides of zero, and span 0.08 eV. RPBE, without dispersion, has the opposite sign to r²SCAN+rVV10. ωB97M-V on a cluster has the opposite sign to r²SCAN+rVV10.", "zero_point_term_to_add_eV": {"r²SCAN+rVV10": 0.04}}, {"quantity": "reverse barrier", "definition": "The energy of the saddle less that of the path's end.", "eV": {"r²SCAN+rVV10": 1.14, "HSE06-D3(BJ)": 1.07, "rev-vdW-DF2": 1.29, "RPBE": 1.21, "ωB97M-V on a cluster": 1.16}, "agreement": "The slab's 3 methods with dispersion span 0.22 eV, or 19% of r²SCAN+rVV10's value.", "zero_point_term_to_add_eV": {"r²SCAN+rVV10": -0.15}}, {"quantity": "largest rise", "definition": "Each method's own largest rise from one state to a later one, between the reactants and the products, among the states that it calculated. In r²SCAN+rVV10 it's from the path's start to the saddle.", "eV": {"r²SCAN+rVV10": 0.01, "HSE06-D3(BJ)": 0.04, "rev-vdW-DF2": 0.01, "RPBE": 0.16, "ωB97M-V on a cluster": 0.05}, "agreement": "The slab's 3 methods with dispersion span 0.03 eV.", "zero_point_term_to_add_eV": {"r²SCAN+rVV10": 0.01}}, {"quantity": "adsorption energy", "definition": "The energy of the path's start less that of the reactants apart. It's negative where the gas binds, before it reacts. Only places near the reacting sites were searched.", "eV": {"r²SCAN+rVV10": -0.07, "HSE06-D3(BJ)": -0.03, "rev-vdW-DF2": -0.08, "RPBE": 0.06, "ωB97M-V on a cluster": -0.02}, "agreement": "The slab's 3 methods with dispersion agree on the sign, and span 0.05 eV. RPBE, without dispersion, has the opposite sign to r²SCAN+rVV10.", "zero_point_term_to_add_eV": {"r²SCAN+rVV10": 0.03}}, {"quantity": "reaction energy", "definition": "The energy of the path's end less that of the reactants apart. It's negative where the step releases energy. The product is the minimum in which this path ends, and may not be the lowest.", "eV": {"r²SCAN+rVV10": -1.2, "HSE06-D3(BJ)": -1.06, "rev-vdW-DF2": -1.36, "RPBE": -1.06, "ωB97M-V on a cluster": -1.13}, "agreement": "The slab's 3 methods with dispersion agree on the sign, and span 0.30 eV, or 25% of r²SCAN+rVV10's value. RPBE, without dispersion, has the same sign as r²SCAN+rVV10.", "zero_point_term_to_add_eV": {"r²SCAN+rVV10": 0.19}}], "rate_constants": {"about": "log₁₀ of rates in s⁻¹ over one saddle at one site, by harmonic transition-state theory. Each takes its method's energies, and r²SCAN+rVV10's quantum vibrations of the atoms that the zero-point terms cover, with those under 50 cm⁻¹ raised to that. The spread is that of the methods with dispersion. It isn't the whole error, since tunnelling, other paths, anharmonic motion and the other atoms' entropy are left out. None is given where a barrier is too low for the theory, or from a molecule that the method binds by under 3kT. They haven't been checked against measurements, and aren't rates of growth or etching.", "tables": [{"of": "From the gas over the saddle. It's for a free site and an ideal gas at 1 Torr, and holds while adsorbed molecules mostly desorb again. None is given where they would mostly fill the site.", "rates": [{"celsius": 25, "log10_per_second": {"r²SCAN+rVV10": null, "HSE06-D3(BJ)": 4.8, "rev-vdW-DF2": null, "RPBE": 2.3, "ωB97M-V on a cluster": 4.4}}, {"celsius": 250, "log10_per_second": {"r²SCAN+rVV10": null, "HSE06-D3(BJ)": 5.0, "rev-vdW-DF2": null, "RPBE": 3.6, "ωB97M-V on a cluster": 4.8}}, {"celsius": 600, "log10_per_second": {"r²SCAN+rVV10": null, "HSE06-D3(BJ)": 5.2, "rev-vdW-DF2": null, "RPBE": 4.3, "ωB97M-V on a cluster": 5.1}}]}, {"of": "Backwards from the path's end over the saddle.", "rates": [{"celsius": 25, "log10_per_second": {"r²SCAN+rVV10": -4.0, "HSE06-D3(BJ)": -3.0, "rev-vdW-DF2": -6.7, "RPBE": -5.4, "ωB97M-V on a cluster": -4.5}, "spread_in_decades": 3.7}, {"celsius": 250, "log10_per_second": {"r²SCAN+rVV10": 3.4, "HSE06-D3(BJ)": 4.0, "rev-vdW-DF2": 1.9, "RPBE": 2.7, "ωB97M-V on a cluster": 3.2}, "spread_in_decades": 2.1}, {"celsius": 600, "log10_per_second": {"r²SCAN+rVV10": 7.5, "HSE06-D3(BJ)": 7.8, "rev-vdW-DF2": 6.6, "RPBE": 7.0, "ωB97M-V on a cluster": 7.3}, "spread_in_decades": 1.2}]}]}, "states": {"about": "All of these are r²SCAN+rVV10's, unless a key names another method. An atom's number is its place in the cell, and a bonded neighbour is any atom within about 1.3 times the sum of the covalent radii, which at a saddle can be a mere contact. Energies count from the surface before the step, with any arriving gas far away. An imaginary wavenumber is from DFT's curvature along a direction that the optimiser's model gave, so its size is roughly a lower limit. Stiff vibrations are the harmonic ones above 1300 cm⁻¹, of the atoms around the reacting bonds alone. An atom's moment is that within its Voronoi cell. A slab's gap and edges are those of the whole thin slab at its k-points, surface states and underside included, so they aren't the material's own. Those points omit Γ, so they can overstate even the slab's gap, and serve only to compare states. The dipole is the whole cell's, and is positive where its positive end is on top. Bader's charges are left out where their basins were doubtful, and on a slab with covalent bonds between like atoms, where their signs can mislead. Hirshfeld's are on another scale, and are usually several times smaller. ", "in_order": [{"state": "the surface before the step", "is": "a minimum", "bonded_neighbours_Å": {"Si47": "Si55 2.34, Ge38 2.39, Ge39 2.40, Ge50 2.40"}, "hirshfeld_charges_e": {"Si47": 0.0}, "gap_eV": {"r²SCAN+rVV10": 1.48, "HSE06-D3(BJ)": 1.89}, "band_edges_from_the_vacuum_eV": {"r²SCAN+rVV10": {"highest_filled": -6.3, "lowest_empty": -4.82}, "HSE06-D3(BJ)": {"highest_filled": -6.59, "lowest_empty": -4.7}}, "dipole_e_Å": -0.9}, {"state": "the arriving gas", "is": "an atom of H", "bonded_neighbours_Å": {"H81": "none"}, "hirshfeld_charges_e": {"H81": 0.0}, "moments_muB": {"molecule": 1.0, "H81": 1.0}}, {"state": "the path's start", "is": "a minimum", "energy_eV": -0.07, "lengths_Å": {"Si47–H81": 5.09}, "bonded_neighbours_Å": {"Si47": "Si55 2.34, Ge38 2.39, Ge39 2.40, Ge50 2.40", "H81": "none"}, "hirshfeld_charges_e": {"Si47": 0.0, "H81": -0.01}, "moments_muB": {"cell": 1.0, "H81": 0.96}, "gap_eV": {"r²SCAN+rVV10": 1.48, "HSE06-D3(BJ)": 1.89}, "dipole_e_Å": -0.91}, {"state": "the saddle", "is": "a saddle", "energy_eV": -0.07, "lengths_Å": {"Si47–H81": 4.29}, "bonded_neighbours_Å": {"Si47": "Si55 2.35, Ge38 2.39, Ge50 2.40, Ge39 2.40", "H81": "none"}, "hirshfeld_charges_e": {"Si47": 0.0, "H81": -0.03}, "moments_muB": {"cell": 1.0, "H81": 0.92}, "gap_eV": {"r²SCAN+rVV10": 1.48, "HSE06-D3(BJ)": 1.89}, "dipole_e_Å": -0.91}, {"state": "the path's end", "is": "a minimum", "energy_eV": -1.2, "lengths_Å": {"Si47–H81": 1.51}, "stiff_vibrations_per_cm": [2047], "bonded_neighbours_Å": {"Si47": "H81 1.51, Si55 2.36, Ge50 2.41, Ge39 2.43", "H81": "Si47 1.51"}, "hirshfeld_charges_e": {"Si47": 0.03, "H81": -0.08}, "moments_muB": {"cell": 1.0, "Ge38": 0.43}, "gap_eV": {"r²SCAN+rVV10": 0.46, "HSE06-D3(BJ)": 0.77}, "dipole_e_Å": -0.95, "other_bonds_since_the_reactants": "Ge38–Si47 parted"}]}, "structures": {"about": "Positions in Å of the reacting groups and the atoms that hold them, with the vacuum along +z. The minima and saddles are r²SCAN+rVV10's. The slab is periodic in its plane, so two bonded atoms may be printed a cell apart.", "the path's start": "Ge38 11.05 8.32 12.38; Ge39 8.34 11.06 12.63; Si47 9.77 9.63 13.91; Ge50 8.81 7.78 15.11; Si55 11.54 10.61 15.09; H81 8.32 11.06 18.58", "the saddle": "Ge38 11.05 8.32 12.38; Ge39 8.34 11.06 12.63; Si47 9.77 9.63 13.93; Ge50 8.81 7.77 15.11; Si55 11.56 10.61 15.10; H81 8.25 11.11 17.66", "the path's end": "Ge38 11.02 8.34 12.41; Ge39 8.36 11.04 12.62; Si47 9.46 9.94 14.49; Ge50 8.81 7.72 15.17; Si55 11.61 10.63 15.18; H81 8.68 10.67 15.56"}, "notes_on_the_results": {"doubts": ["By the path's end, Ge38–Si47 parted too. The search didn't ask for that, and the energies include it.", "At the saddle none of the step's own bonds is clearly forming or breaking: each is either well beyond a bond's length or little changed by the unstable mode, in which H81 moves most. So it's either a very loose saddle or that of another motion on the way, such as a group's turning. Values that rest on it are this path's, and a better path may lie lower."]}, "run_times": ["search for the step's paths with the learned potential PET-MAD and D3(BJ), 2 runs (81 atoms): 598 to 1,518 s each on 16 vCPUs (AMD EPYC, Intel Xeon).", "starts for a second search with the learned potential PET-MAD and D3(BJ), 2 runs (81 atoms): 85 to 147 s each on 8 vCPUs (AMD EPYC, Intel Xeon).", "searches for saddles and their ends with a learned potential, and not DFT, 2 runs (81 atoms): 40 to 104 s each on one shared H100.", "search for the lowest product with the learned potential PET-MAD and D3(BJ) (81 atoms): 229 s on 16 vCPUs (AMD EPYC).", "single points on a second search's paths with the learned potential PET-MAD and D3(BJ) (81 atoms): 22 s on 4 vCPUs (AMD EPYC).", "single points of a molecule or a capped cluster in HSE06-D3(BJ), ωB97M-V, r²SCAN+rVV10, in a triple-zeta basis, in PySCF, 6 runs (25 to 29 atoms): 198 to 1,376 s each on 16 vCPUs (AMD EPYC, Intel Xeon).", "single points of a molecule or a capped cluster in HSE06-D3(BJ), ωB97M-V, r²SCAN+rVV10, in a triple-zeta basis, in PySCF (1 atoms): 7 s on 8 vCPUs (Intel Xeon).", "search for open lines to the bond with the learned potential PET-MAD and D3(BJ) (81 atoms): 242 s on 16 vCPUs (AMD EPYC).", "first guesses at the step's saddles with the learned potential PET-MAD and D3(BJ) (81 atoms): 184 s on 16 vCPUs (AMD EPYC).", "relaxations with a learned potential, and not DFT (81 atoms): 15 s on one shared H100.", "checks of the proposed structures with the learned potential PET-MAD and D3(BJ) (81 atoms): 17 s on 8 vCPUs (AMD EPYC).", "search for an intact product with the learned potential PET-MAD and D3(BJ) (81 atoms): 257 s on 16 vCPUs (AMD EPYC)."]}